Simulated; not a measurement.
{"reaction": "[Fe(CN)₃(H₂O)₃] + e⁻ ⇌ [Fe(CN)₃(H₂O)₃]⁻", "what": "Reduction of Fe(III) with 3 × cyanide, at a net charge of 0, to Fe(II), with no proton", "ligand": {"name": "cyanide", "as_a_neutral_molecule": "HCN", "SMILES_without_its_movable_protons,_and_with_its_donors_numbered": "[C-:1]#[N:2]"}, "about": "An equilibrium in water at 25 °C and infinite dilution, of the sort that decides what wet etches, cleans and polishes dissolve and keep in solution. A complex here has one central atom, and is given in its lowest form found, with whatever number of bound waters that has. Ions and ligands are crossed to fill series, so many of these species would really precipitate, polymerise or react further, or form too slowly to be seen, and none of that is considered.", "series": ["Reduction of M(III) with 3 × cyanide, at a net charge of 0, to M(II), with no proton", "Reduction of Fe(III) with 3 × L, at a net charge of 0, to Fe(II), with no proton", "Reduction of Fe(III) with n × cyanide, at a net charge of +3 − n, to Fe(II), with no proton", "Reduction of Fe(III) with 3 × cyanide, at a net charge of q, to Fe(II), with no proton"], "method": {"solvent": "There are two models of the water, both inside a continuum. The fuller one gives each solute 12 explicit outer waters, beyond any that are bound to its centre. The other has no outer waters. The continuum has no hydrogen bonds, and hydrates small or highly charged ions too weakly, so without outer waters a reaction that neutralises charge is often too favourable by many powers of ten.", "structures": "The learned potential OrbMol-v2, with a cheap continuum and corrections from DFT, searched the number of bound waters, the donors, the protons' places, the shape and the conformation. The lowest forms were then relaxed in B3LYP-D4 by PySCF, in C-PCM water with SMD's radii, with def2-SVP on H to F, def2-TZVP on heavier atoms (less the main groups' f functions), and diffuse functions on N, chalcogens and halogens. They were ranked by their free energy in ωB97M-V, the main method, less 8 kJ/mol for each bound water, which is our estimate of its gain from outer waters. The lowest was given outer waters, as were any close second and any likely form with one or two more bound waters, which may last only among outer ones. The lowest of those was then taken, by that method and the potential's vibrations, or by DFT's own where those were in doubt. It's used in every method. The model with no outer waters uses the form from which that cluster was begun, which needn't be its own lowest. Except under its clusters, a species is described below as it is with no outer waters.", "outer_waters": "The learned potential searched about 250 arrangements of the outer waters on that form, and B3LYP-D4 relaxed the whole of the likeliest cluster in which the solute keeps its protons and ligands. Its vibrations are from one-sided differences of DFT's forces, less the potential's estimate of their anharmonic error. A solute X has the chemical potential of X(H₂O)₁₂, less that of (H₂O)₁₂ at a twelfth of the liquid's concentration. One minimum so stands for the liquid's many arrangements. Bound waters may come off as it relaxes, which leaves more than 12 outer ones, and those further ones are subtracted at water's own chemical potential. The solute's conformation isn't searched again among the waters, so it may keep an inner hydrogen bond that they would really open. A free ligand, or an ion with only water's ligands, usually has the mean of two or three independent searches. Any CCSD(T) value with outer waters is ωB97M-V's, plus what CCSD(T) changes in the reaction without them, in which each proton is for this counted as H₃O⁺ less H₂O. There is none if a species has another form among the waters.", "free_energies": "All methods share the terms for nuclear motion: a rigid rotor with B3LYP-D4's unscaled harmonic vibrations, from differences of its forces, with Grimme's free-rotor entropy for modes under about 100 cm⁻¹. Small imaginary wavenumbers, which waters' nearly free turns often give, count as real. The terms include the spin's multiplicity and the symmetry number, which for a complex and its clusters is that of its donors on the nearest ideal polyhedron, halved if it's chiral and its ligand isn't. A linear complex has the whole molecule's, if that is larger. Other forms, conformers and orbital degeneracy aren't counted. Solutes are at 1 mol/L, and water is the pure liquid.", "stand_ins": "So it searched again, with a closed-shell element standing in for the centre, for the forms of [Fe(CN)₃(H₂O)₃], and for the forms and outer waters of [Fe(CN)₃(H₂O)₃]⁻. DFT relaxed both results with the real element, and the second was taken if it was clearly lower or a new form.", "energies": "Final energies are single points by PySCF, in the def2-TZVPD basis with density fitting, in SMD's continuum of water at 25 °C, with SMD18's radii for Br and I and at least 2 Å for each metal. Elements past Kr have def2's scalar-relativistic core potentials, and there is no other relativity, no spin–orbit coupling and no counterpoise correction. The second continuum is C-PCM, with 1.2 times the van der Waals radii (1.32 Å for H, and at least 2.4 Å for metals) and no surface tensions. The values in a vacuum are on the same structures. There most ions with two or more negative charges don't bind their last electrons, which only the basis holds in. Open shells are unrestricted. Several fillings of the centre's open shell were tried where its levels lie close. ", "water": "With outer waters, a water molecule's chemical potential is the step from (H₂O)₁₂ to (H₂O)₁₃, by the means of about 16 searches of each. Without them, it's that of one molecule in the continuum, at 55.34 mol/L.", "protons": "With outer waters, the proton's chemical potential is calculated, as the step from (H₂O)₁₂ to H⁺(H₂O)₁₂. Without them it isn't calculated: its hydration free energy is −1112.5 kJ/mol, which Tissandier and colleagues derived from measurements (as given by Kelly, Cramer and Truhlar, J. Phys. Chem. B 111, 408).", "electrons": "The electron is at the standard hydrogen electrode, with H₂ gas at 1 bar calculated in the same method.", "properties": "Charges, spins and Wiberg's bond orders are of ωB97M-V's orbitals in SMD, in intrinsic atomic orbitals that are built on the free atoms' Hartree–Fock orbitals. The frontier levels are that calculation's too, where the lowest empty one is often a diffuse state, and the dipole is about the centre of mass.", "tests": "Of 464 species that were searched again with twice the starts, 13 came out over 14 kJ/mol lower with outer waters, which is 2.5 powers of ten in a constant, and 13 as much higher. The largest fall was 25 kJ/mol. Of 925 searches of outer waters on ions that had several, 1 ended over 25 kJ/mol above their middle one, or the lower of two. Such a stray is left out, but wouldn't be noticed in a complex with a ligand, which nearly always has only one. In 189 reactions with no outer waters, ωB97M-V/def2-QZVPPD was 2.9 kJ/mol from the main method on average (4.2% of their free energies' mean size). In 189 reactions with no outer waters, ωB97M-V by Psi4 was 0.9 kJ/mol from the main method on average (1.3% of their free energies' mean size).", "runs": "The runs below include those on rival forms, whose warnings needn't apply to the forms that are used."}, "results": [{"model": "with 12 outer waters", "equation": "[Fe(CN)₃(H₂O)₃] + e⁻ ⇌ [Fe(CN)₃(H₂O)₃]⁻", "known_error": "Against 76 potentials that were measured, or follow from measured constants, ωB97M-V's values with 12 outer waters were 0.20 V off on average (34% of their mean size), with a mean error of +0.12. The other methods' average misses were: PBE0-D3(BJ) 0.19, r²SCAN-D4 0.31, CCSD(T) 0.08 (on 12). Between like-charged cases that differ only in the ion or the ligand, the 104 changes were off by 35% of their measured mean size, and 96% of the 83 of 0.2 V or more had the right sign. Within one oxidation state, the 46 changes were off by 14% of their measured mean size, and 100% of the 35 of 0.2 V or more had the right sign. The check of ωB97M-V, whose marks were 0.3 V, 50% and 85%, was passed. For the 5 with this case's charges, the mean error was +0.05, with a standard deviation of 0.33. For the 5 with this ion, the mean error was +0.23, with a standard deviation of 0.18. Too few have this ligand to give an error for those.", "scatter": "Independent searches of one solute's outer waters scatter by about 6 kJ/mol, which here is a standard deviation of about 0.08 in the value.", "standard potential against the hydrogen electrode, in V": {"ωB97M-V": 0.61, "PBE0-D3(BJ)": 0.68, "r²SCAN-D4": -0.24}, "agreement": "The 3 methods differ in sign, and span 0.92, or 151% of ωB97M-V's value. They share the structures and the model of the water, whose errors aren't in that spread."}, {"model": "with no outer waters", "equation": "[Fe(CN)₃(H₂O)₃] + e⁻ ⇌ [Fe(CN)₃(H₂O)₃]⁻", "known_error": "Against 76 potentials that were measured, or follow from measured constants, ωB97M-V's values with no outer waters were 0.47 V off on average (83% of their mean size), with a mean error of +0.43. The other methods' average misses were: PBE0-D3(BJ) 0.36, r²SCAN-D4 0.27, LC-ωPBE-D3(BJ) 0.44, CCSD(T) 0.29 (on 12). Between like-charged cases that differ only in the ion or the ligand, the 104 changes were off by 29% of their measured mean size, and 99% of the 83 of 0.2 V or more had the right sign. Within one oxidation state, the 46 changes were off by 18% of their measured mean size, and 100% of the 35 of 0.2 V or more had the right sign. The check of ωB97M-V, whose marks were 0.3 V, 50% and 85%, was missed. For the 5 with this case's charges, the mean error was +0.32, with a standard deviation of 0.23. For the 5 with this ion, the mean error was +0.36, with a standard deviation of 0.45. Too few have this ligand to give an error for those.", "standard potential against the hydrogen electrode, in V": {"ωB97M-V": 0.89, "PBE0-D3(BJ)": 0.72, "r²SCAN-D4": -0.15, "LC-ωPBE-D3(BJ)": 0.48}, "agreement": "The 4 methods differ in sign, and span 1.04, or 117% of ωB97M-V's value. They share the structures and the model of the water, whose errors aren't in that spread.", "in_another_continuum": {"ωB97M-V in C-PCM": 1.11}}], "free_energy's_parts_kJ_per_mol, with H₂ as the reductant": {"ωB97M-V energy in a vacuum": 1195.1, "ωB97M-V SMD solvation": -113.7, "the protons' cited hydration": -1112.5, "B3LYP-D4 nuclear motion, with spin and symmetry": -55.0, "total with no outer waters": -86.0, "ωB97M-V change to the model with outer waters": 26.7, "total with 12 outer waters": -59.3}, "species": [{"species": "[Fe(CN)₃(H₂O)₃]", "spin": "doublet", "spins_tried": ["sextet", "doublet"], "ωB97M-V_⟨S²⟩": 0.771, "coordination_number": 6, "shape": "octahedral", "opposite_each_other": ["C of CN and H₂O", "C of CN and H₂O", "C of CN and H₂O"], "bonds_to_the_centre": [{"donor": "C of CN", "B3LYP-D4_lengths_Å": [1.912, 1.916, 1.918], "ωB97M-V_bond_orders": [0.64, 0.63, 0.63]}, {"donor": "H₂O", "B3LYP-D4_lengths_Å": [2.011, 2.016, 2.019], "ωB97M-V_bond_orders": [0.23, 0.23, 0.22]}], "ωB97M-V_charges_e": {"Fe": 1.17, "CN, on average": -0.57, "H₂O, on average": 0.18}, "ωB97M-V_spin_on_the_centre": 1.09, "most_positive_proton": {"on": "O", "ωB97M-V_charge_e": 0.448, "B3LYP-D4_bond_length_Å": 0.972}, "ωB97M-V_levels_eV": {"highest filled": -10.731, "lowest empty": -1.002}, "ωB97M-V_dipole_D": 19.5, "ωB97M-V_SMD_solvation_energy_kJ_per_mol": -202.7, "B3LYP-D4_zero_point_energy_kJ_per_mol": 266.8, "symmetry_number": 3, "searched": {"relaxations by the learned potential": 1760, "constitutions ranked by DFT": 177, "forms that DFT began to relax": 36}, "other_forms": [{"form": "[Fe(CN)₃(H₂O)₃]", "spin": "doublet", "shape": "octahedral", "donors": {"C of CN": 3, "H₂O": 3}, "free_energy_above_it_with_no_outer_waters_kJ_per_mol": {"ωB97M-V": 2.1, "PBE0-D3(BJ)": 2.5, "r²SCAN-D4": 3.2, "LC-ωPBE-D3(BJ)": 2.1}}, {"form": "[Fe(CN)₃(H₂O)₃]", "spin": "sextet", "shape": "octahedral", "donors": {"C of CN": 3, "H₂O": 3}, "free_energy_above_it_with_no_outer_waters_kJ_per_mol": {"ωB97M-V": 31.7, "PBE0-D3(BJ)": 13.4, "r²SCAN-D4": 63.1, "LC-ωPBE-D3(BJ)": 63.4}}], "B3LYP-D4_harmonic_wavenumbers_cm⁻¹": "86 97 109 111 122 139 146 149 154 192 206 213 350 355 365 389 394 397 403 415 430 450 495 521 528 536 560 706 733 746 1587 1595 1599 2247 2248 2253 3720 3726 3728 3798 3801 3801", "B3LYP-D4_atoms_Å": "Fe 0.000 0.000 0.000; C -1.478 1.213 0.043; N -2.394 1.934 0.088; C -0.101 0.105 -1.913; N -0.142 0.152 -3.078; C 1.134 1.541 0.100; N 1.843 2.466 0.166; O 0.010 -0.203 2.001; O -1.135 -1.665 -0.053; O 1.565 -1.275 -0.014; H 0.721 -0.783 2.324; H 0.061 0.612 2.529; H -1.972 -1.607 -0.545; H -1.368 -2.002 0.830; H 2.439 -0.888 -0.195; H 1.469 -2.018 -0.635", "its_clusters_with_outer_waters": [{"hydrogen_bonds_given_to_the_outer_waters": 6, "hydrogen_bonds_taken_from_them": 3, "ωB97M-V_charge_on_them_e": 0.37, "B3LYP-D4_bonds_to_the_centre_Å": {"C of CN": [1.918, 1.928, 1.931], "H₂O": [1.971, 1.973, 1.995]}, "ωB97M-V_chemical_potential_less_that_with_no_outer_waters_kJ_per_mol": -48.1}], "the_first_cluster's_B3LYP-D4_atoms_Å": "Fe 0.000 0.000 0.000; C -1.332 1.341 0.328; N -2.174 2.130 0.507; C -0.327 0.291 -1.880; N -0.523 0.431 -3.022; C 1.301 1.421 0.067; N 2.113 2.259 0.126; O 0.241 -0.357 1.925; O -1.292 -1.487 -0.068; O 1.424 -1.339 -0.397; H 0.864 -1.104 2.157; H 0.454 0.413 2.523; H -2.213 -1.317 -0.427; H -1.370 -2.078 0.731; H 2.222 -0.984 -0.872; H 1.112 -2.139 -0.897; O -1.482 -3.237 1.939; H -0.668 -3.755 1.731; H -1.305 -2.823 2.797; O 3.544 -0.230 -1.636; H 4.401 -0.606 -1.381; H 3.545 0.667 -1.259; O 0.848 -4.420 1.102; H 0.834 -4.248 0.127; H 1.069 -5.356 1.214; O -1.877 -0.582 -5.241; H -1.323 -0.164 -4.538; H -1.249 -1.059 -5.806; O -3.304 -2.224 -3.612; H -4.073 -2.564 -4.094; H -2.805 -1.659 -4.260; O -3.698 -1.160 -1.081; H -3.629 -1.448 -2.020; H -4.034 -0.234 -1.096; O 0.660 -3.654 -1.518; H 1.225 -4.053 -2.197; H -0.280 -3.793 -1.818; O 1.840 -2.372 2.650; H 2.762 -2.185 2.417; H 1.583 -3.141 2.087; O 2.682 3.388 2.678; H 3.572 3.148 2.978; H 2.642 3.096 1.741; O 0.698 1.686 3.564; H 0.914 1.380 4.458; H 1.441 2.288 3.309; O -4.602 1.469 -0.901; H -4.615 1.946 -1.745; H -3.830 1.837 -0.418; O -1.903 -4.126 -2.194; H -2.390 -4.173 -1.357; H -2.382 -3.444 -2.725"}, {"species": "[Fe(CN)₃(H₂O)₃]⁻", "spin": "quintet", "spins_tried": ["quintet", "singlet"], "ωB97M-V_⟨S²⟩": 6.011, "coordination_number": 6, "shape": "octahedral", "opposite_each_other": ["C of CN and C of CN", "C of CN and H₂O", "H₂O and H₂O"], "bonds_to_the_centre": [{"donor": "C of CN", "B3LYP-D4_lengths_Å": [2.16, 2.161, 2.179], "ωB97M-V_bond_orders": [0.3, 0.3, 0.3]}, {"donor": "H₂O", "B3LYP-D4_lengths_Å": [2.259, 2.267, 2.339], "ωB97M-V_bond_orders": [0.11, 0.11, 0.1]}], "ωB97M-V_charges_e": {"Fe": 1.3, "CN, on average": -0.84, "H₂O, on average": 0.07}, "ωB97M-V_spin_on_the_centre": 3.75, "most_positive_proton": {"on": "O", "ωB97M-V_charge_e": 0.427, "B3LYP-D4_bond_length_Å": 0.971}, "ωB97M-V_levels_eV": {"highest filled": -8.429, "lowest empty": 0.798}, "ωB97M-V_dipole_D": 15.17, "ωB97M-V_SMD_solvation_energy_kJ_per_mol": -316.4, "B3LYP-D4_zero_point_energy_kJ_per_mol": 244.1, "symmetry_number": 2, "searched": {"relaxations by the learned potential": 2640, "constitutions ranked by DFT": 245, "forms that DFT began to relax": 51}, "other_forms": [{"form": "[Fe(CN)₃(H₂O)₂]⁻", "spin": "quintet", "shape": "trigonal bipyramidal", "donors": {"C of CN": 3, "H₂O": 2}, "free_energy_above_it_with_no_outer_waters_kJ_per_mol": {"ωB97M-V": -5.7, "PBE0-D3(BJ)": -14.1, "r²SCAN-D4": -14.4, "LC-ωPBE-D3(BJ)": -15.1}}, {"form": "[Fe(CN)₃(H₂O)₃]⁻", "spin": "singlet", "shape": "octahedral", "donors": {"C of CN": 3, "H₂O": 3}, "free_energy_above_it_with_no_outer_waters_kJ_per_mol": {"ωB97M-V": 19.5, "PBE0-D3(BJ)": 33.2, "r²SCAN-D4": -47.9, "LC-ωPBE-D3(BJ)": 3.1}}], "B3LYP-D4_harmonic_wavenumbers_cm⁻¹": "51 58 60 73 88 97 100 106 108 125 146 158 161 182 230 231 233 261 265 274 279 304 307 312 314 347 352 462 486 513 1569 1573 1578 2208 2209 2213 3754 3755 3758 3834 3835 3837", "B3LYP-D4_atoms_Å": "Fe 0.000 0.000 0.000; C 0.394 1.681 1.297; N 0.564 2.602 2.002; C 0.052 -1.819 -1.165; N 0.038 -2.803 -1.802; C -1.850 0.775 -0.849; N -2.832 1.201 -1.326; O -1.111 -1.056 1.659; O 1.336 0.958 -1.561; O 1.959 -0.860 0.946; H 2.448 -1.458 0.358; H 2.000 1.580 -1.221; H -0.830 -0.787 2.549; H 1.832 0.330 -2.110; H 2.602 -0.183 1.210; H -1.015 -2.021 1.643", "forms_compared_with_outer_waters": {"about": "Each is from its own search, and as DFT left it. Their free energies are by ωB97M-V and the learned potential's vibrations, and are unsure by about 10 kJ/mol. ", "forms": [{"form": "[Fe(CN)₃(H₂O)₃]⁻", "spin": "quintet", "shape": "octahedral", "donors": {"C of CN": 3, "H₂O": 3}, "free_energy_kJ_per_mol": 0}, {"form": "[Fe(CN)₃(H₂O)₂]⁻", "spin": "quintet", "shape": "trigonal bipyramidal", "donors": {"C of CN": 3, "H₂O": 2}, "free_energy_kJ_per_mol": 23}, {"form": "[Fe(CN)₃(H₂O)₃]⁻", "spin": "singlet", "shape": "octahedral", "donors": {"C of CN": 3, "H₂O": 3}, "free_energy_kJ_per_mol": 23}]}, "its_clusters_with_outer_waters": [{"hydrogen_bonds_given_to_the_outer_waters": 6, "hydrogen_bonds_taken_from_them": 5, "ωB97M-V_charge_on_them_e": 0.04, "B3LYP-D4_bonds_to_the_centre_Å": {"C of CN": [2.181, 2.184, 2.189], "H₂O": [2.171, 2.204, 2.365]}, "ωB97M-V_chemical_potential_less_that_with_no_outer_waters_kJ_per_mol": -28.4}], "the_first_cluster's_B3LYP-D4_atoms_Å": "Fe 0.000 0.000 0.000; C 0.038 1.557 1.530; N 0.127 2.355 2.386; C 0.166 -1.720 -1.330; N 0.190 -2.658 -2.032; C -1.879 0.693 -0.883; N -2.881 1.073 -1.357; O -1.012 -1.343 1.425; O 1.240 1.163 -1.350; O 2.054 -0.632 0.987; H 2.594 -1.253 0.441; H 1.679 1.961 -0.969; H -0.963 -1.008 2.353; H 1.969 0.614 -1.740; H 2.642 0.155 1.137; H -0.585 -2.230 1.465; O -0.553 -0.449 4.019; H -0.374 0.482 3.805; H 0.326 -0.890 3.956; O 3.584 -2.366 -0.504; H 3.164 -3.255 -0.327; H 4.492 -2.432 -0.171; O -5.246 1.979 -2.530; H -5.228 1.675 -3.450; H -4.401 1.645 -2.137; O 1.023 -5.274 -2.304; H 1.631 -5.347 -3.054; H 0.693 -4.338 -2.329; O 3.235 -0.377 -2.390; H 3.345 -1.153 -1.792; H 2.961 -0.752 -3.241; O 2.566 2.288 3.907; H 1.669 2.339 3.509; H 2.520 1.536 4.518; O 2.558 3.332 -0.289; H 2.061 3.971 0.283; H 3.081 3.869 -0.902; O 2.374 -4.696 0.069; H 1.659 -4.400 0.677; H 1.913 -4.980 -0.755; O 0.439 -3.701 1.829; H -0.044 -4.381 2.324; H 0.952 -3.194 2.505; O 3.686 1.481 1.458; H 3.367 2.175 0.837; H 3.377 1.777 2.344; O 1.098 4.883 1.428; H 0.703 4.112 1.892; H 1.650 5.320 2.095; O 1.736 -1.840 3.361; H 1.937 -1.355 2.512; H 2.582 -1.946 3.820"}], "run_times": ["a search by a learned potential (OrbMol-v2, with a cheap continuum), with single points by B3LYP-D4 in C-PCM water in PySCF, 5 runs (16 to 19 atoms): 137 to 285 s each on 16 vCPUs (AMD EPYC, Intel Xeon).", "relaxation of the likeliest forms by B3LYP-D4 in C-PCM water, in PySCF, 14 runs (13 to 16 atoms): 59 to 1,458 s each on 8 vCPUs (AMD EPYC, Intel Xeon).", "a search by a learned potential (OrbMol-v2, with a cheap continuum), with single points and forces by B3LYP-D4 in C-PCM water in PySCF, 8 runs (16 to 19 atoms): 292 to 684 s each on 16 vCPUs (AMD EPYC, Intel Xeon).", "a search by a learned potential (OrbMol-v2, with a cheap continuum and a closed-shell stand-in for the centre), with single points and forces by B3LYP-D4 in C-PCM water in PySCF, 5 runs (16 atoms): 305 to 1,219 s each on 16 vCPUs (AMD EPYC).", "a search by a learned potential (OrbMol-v2, with a cheap continuum), with single points by B3LYP-D4 in C-PCM water in PySCF (3 atoms): 18 s on 8 vCPUs (AMD EPYC).", "relaxation of the likeliest forms by B3LYP-D4 in C-PCM water, in PySCF (3 atoms): 17 s on 4 vCPUs (AMD EPYC).", "vibrations by B3LYP-D4 in C-PCM water, in PySCF, 2 runs (2 to 3 atoms): 5 to 7 s each on 4 vCPUs (AMD EPYC).", "def2-TZVPD single points in PySCF, in four functionals in SMD water, and in ωB97M-V also in C-PCM and a vacuum, 26 runs (2 to 16 atoms): 5 to 988 s each on 4 vCPUs (AMD EPYC, Intel Xeon).", "vibrations by B3LYP-D4 in C-PCM water, in PySCF, 6 runs (13 to 16 atoms): 216 to 514 s each on 16 vCPUs (AMD EPYC, Intel Xeon).", "a search of outer waters by a learned potential (OrbMol-v2, with a cheap continuum), 5 runs (49 to 52 atoms): 530 to 966 s each on 32 vCPUs (AMD EPYC, Intel Xeon).", "relaxation with outer waters by B3LYP-D4 in C-PCM water, in PySCF, 7 runs (49 to 52 atoms): 1,171 to 4,051 s each on 16 vCPUs (AMD EPYC, Intel Xeon).", "def2-TZVPD single points in PySCF, in three functionals in SMD water, 4 runs (52 atoms): 810 to 1,236 s each on 32 vCPUs (AMD EPYC, Intel Xeon).", "vibrations with outer waters by B3LYP-D4 in C-PCM water, in PySCF, 6 runs (52 atoms): 1,632 to 2,630 s each on 32 vCPUs (AMD EPYC).", "a search by a learned potential (OrbMol-v2, with a cheap continuum and a closed-shell stand-in for the centre), with single points by B3LYP-D4 in C-PCM water in PySCF, 2 runs (16 atoms): 154 to 238 s each on 16 vCPUs (AMD EPYC).", "a search of outer waters by a learned potential (OrbMol-v2, with a cheap continuum), with a closed-shell stand-in for the centre, 3 runs (49 to 52 atoms): 1,023 to 1,154 s each on 32 vCPUs (AMD EPYC).", "def2-TZVPD single points in PySCF, in three functionals in SMD water (49 atoms): 1,324 s on 16 vCPUs (AMD EPYC).", "relaxation with outer waters by B3LYP-D4 in C-PCM water, in PySCF (52 atoms): 1,031 s on 32 vCPUs (Intel Xeon).", "relaxation by B3LYP-D4 in C-PCM water, in PySCF (2 atoms): 17 s on 4 vCPUs (AMD EPYC)."]}